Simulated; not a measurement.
{"formula": "LiSrAlF6", "space_group": "P2_1/c", "property": "band gap", "method": {"name": "HSE06, without phonons or spin–orbit coupling, but for the values that name the coupling", "program": "dft"}, "notes": ["Coordinates of k are in the reciprocal axes of the conventional cell."], "values": {"band_gap_eV": 9.74, "gap_type": "direct", "valence_top_at": "Γ", "conduction_bottom_at": "Γ", "least_direct_gap_eV": 9.74, "band_gap_with_spin_orbit_eV": 9.75}, "measured": ["Measured on LiSrAlF6 (P-31c): optical gap 10.4 eV (optical absorption edge)."], "structure": {"cell": {"a": 5.032, "b": 10.172, "c": 8.38, "beta": 90.72}, "sites": [["Li", "4e", 0.2418, 0.0743, 0.1646], ["Sr", "4e", 0.1752, 0.6802, 0.0254], ["Al", "4e", 0.2668, 0.0986, 0.761], ["F", "4e", 0.0338, 0.5155, 0.8177], ["F", "4e", 0.0967, 0.2426, 0.2292], ["F", "4e", 0.1332, 0.1061, 0.9564], ["F", "4e", 0.3626, 0.1115, 0.5545], ["F", "4e", 0.3979, 0.5664, 0.2824], ["F", "4e", 0.4251, 0.6645, 0.6765]], "relaxed_in": "r²SCAN", "starting_structure": "a calculated one from the Materials Project"}, "ground_state": {"method": "r²SCAN", "program": "dft", "energy_above_hull_meV_per_atom": 10, "band_gap_eV": 8.36, "magnetic_order": "none"}, "notes_on_the_results": {"notes": ["The valence bands are as high at a point near k = (0.13, 0, 0.22), to within 0.01 eV.", "The gap with spin–orbit coupling is HSE06's, plus the 0.01 eV that the coupling adds to the gap in r²SCAN on this structure.", "The remaining notes are on the crystal's structure and ground state.", "The crystal lies 10 meV per atom above another structure of this formula, one from the Materials Project in space group P-31c."], "on_the_method": {"known_error": "In our tests on 19 halides to which it gave over 6 eV, HSE06 was 2 eV narrower than the measured gap on average."}}, "run_times": {"this_property": ["HSE06 single point with band energies (36 atoms, 12 k-points, bands at 6 k-points): 26 s on 16 vCPUs (AMD EPYC).", "r²SCAN+SOC single point with band energies (36 atoms, 24 k-points, with a search for the band edges over many further k-points): 26 s on 16 vCPUs (AMD EPYC).", "Together these used 14 vCPU-minutes.", "Of these, the runs added for a study of the band edges with spin–orbit coupling (methods run: r²SCAN+SOC) used 6.9 vCPU-minutes.", "A calculation may also rest on runs that weren't added for it."]}}